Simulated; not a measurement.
{"formula": "Ti3Mn2Cu", "space_group": "P4/mmm", "property": "surface energy and work function", "of": {"face": "(1 0 0)", "termination": "half a plane of Mn2Cu, with 3 Ti at 1.52 Å beneath it as cut"}, "method": {"name": "r²SCAN on a slab", "program": "dft"}, "notes": ["The cut leaves half of one plane on each side, and a face that ends in a whole plane can have very different values.", "The slab is bare and stoichiometric. A learned potential (PET-OMat) chose its cut and starting positions, from which r²SCAN relaxed it.", "The remaining notes are on the crystal's structure and ground state.", "r²SCAN can give a metal moments that are too large, or that the real one lacks, and can choose the wrong order."], "caution": "Some of these results are doubtful; see the notes after them.", "structure": {"cell": {"a": 3.037, "c": 9.39}, "sites": [["Ti", "1a", 0, 0, 0], ["Ti", "2g", 0, 0, 0.3312], ["Mn", "2h", 0.5, 0.5, 0.1648], ["Cu", "1d", 0.5, 0.5, 0.5]], "relaxed_in": "r²SCAN", "starting_structure": "a calculated one from the Open Quantum Materials Database", "slab": {"atoms": 48, "thickness_A": 12.1, "surface_cell": {"a": 3.04, "b": 18.78, "gamma": 90.0}}}, "values": {"surface_energy_J_per_m2": null, "work_function_eV": null}, "ground_state": {"method": "r²SCAN", "program": "dft", "energy_above_hull_meV_per_atom": 21, "magnetic_order": "ferrimagnetic"}, "notes_on_the_results": {"notes": ["The slab, or the cell that it's set against, may not have kept the crystal's state of spins and orbitals. So its figures are unreliable, and none is given as a value.", "The cut breaks 28.1 Ti–Mn (2.65 to 2.66 Å), 14.0 Ti–Cu (2.67 Å), 10.5 Ti–Ti (3.04 Å), 7.0 Mn–Mn (3.04 Å) and 3.5 Cu–Cu (3.04 Å) bonds per nm², for the two new faces together."], "on_the_method": {"known_error": "None applies, since it gives no value."}}, "run_times": {"this_property": ["The learned potential PET-OMat, first guess at the structure, which DFT may not use (6 atoms): 8 s on 4 vCPUs (AMD EPYC).", "The learned potential PET-OMat, screening and relaxations of candidate slabs, 3 runs (at most 96 atoms): from 45 s (1 face) to 3.8 min (14 faces) on 16 vCPUs, summing to 5.6 min.", "r²SCAN relaxation in a fixed cell, 4 runs (spin-polarised, cell with vacuum): from 26 s (12 atoms, 144 k-points, 7 steps) to 18 min (48 atoms, 24 k-points, 15 steps) on 16 vCPUs, summing to 22 min.", "r²SCAN single point, 8 runs (spin-polarised): from 11 s (6 atoms, 2,268 k-points) to 3.7 min (48 atoms, 54 k-points, cell with vacuum) on 16 vCPUs, summing to 12 min.", "Together these used 11 vCPU-hours.", "These runs were for 4 cuts of its faces together."]}}